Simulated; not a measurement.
{"formula": "Rb2LiLuCl6", "space_group": "Fm-3m", "property": "electric field gradients and quadrupole couplings", "method": {"name": "r²SCAN+rVV10", "program": "dft", "known_error": "In our tests on 74 crystals, 83 quadrupole couplings of various elements lay typically 10% from the measured ones, and within 25% four times in five, though small ones can be far off."}, "notes": ["The gradients are for atoms at rest. Vzz is the tensor's principal value of largest size. A coupling is the size of eQVzz/h, for the isotope's tabulated quadrupole moment Q (Stone, IAEA, INDC(NDS)-0833, 2021).", "Spin–orbit coupling is left out, which can move the gradients at and beside Lu. In our tests it moved some heavy elements' by next to nothing, and Bi's in Bi₂Se₃ by over half.", "The remaining notes are on the crystal's structure and ground state.", "The gap of a halide in r²SCAN+rVV10 is typically 25 to 35% too narrow, by our tests."], "values": {"sites": {"Rb": {"Vzz_1e21_V_per_m2": 0.0}, "Li": {"Vzz_1e21_V_per_m2": 0.0}, "Lu": {"Vzz_1e21_V_per_m2": 0.0}, "Cl": {"Vzz_1e21_V_per_m2": 4.43, "asymmetry": 0.0, "Vzz_axis": "along ⟨100⟩ (along its bonds to Li and Lu)", "isotope": "35Cl", "quadrupole_coupling_size_MHz": 8.75, "highest_NQR_line_MHz": 4.37}}}, "structure": {"cell": {"a": 10.156}, "sites": [["Rb", "8c", 0.25, 0.25, 0.25], ["Li", "4a", 0, 0, 0], ["Lu", "4b", 0.5, 0.5, 0.5], ["Cl", "24e", 0.2481, 0, 0]], "relaxed_in": "r²SCAN+rVV10", "starting_structure": "a calculated one from the Alexandria database"}, "ground_state": {"method": "r²SCAN+rVV10", "program": "dft", "energy_above_hull_meV_per_atom": 0, "magnetic_order": "none"}, "notes_on_the_results": {"notes": ["Among the atoms of Cl, Vzz lies along 3 different directions.", "By Löwdin's projections, Cl's p orbital along the axis of Vzz holds 1.81 electrons, and the two across it 1.90 each on average. These counts move charge from anions to cations, so they compare only between sites with like neighbours, and to about 0.03 electron. In our tests an imbalance of under 0.2 electron followed the gradient poorly."]}, "run_times": {"this_property": ["r²SCAN+rVV10 single point with electric field gradients (10 atoms, 6×6×6 k-mesh): 25 s on 4 vCPUs (Intel Xeon).", "r²SCAN+rVV10 single point (10 atoms, 6×6×6 k-mesh): 30 s on 4 vCPUs (Intel Xeon).", "Together these used 3.7 vCPU-minutes."]}}